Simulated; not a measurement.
{"material": "amorphous Ti₀.₇Sc₀.₃O₁.₅₉N₀.₁₈ on monolayer MoS₂", "family": "amorphous insulators on monolayer channels", "design": {"channel": "MoS2", "host": "Ti", "guest": "Sc", "share": 0.3, "nitrogen": 0.1}, "what": "one periodic stack of amorphous Ti₀.₇Sc₀.₃O₁.₅₉N₀.₁₈ and monolayer MoS₂, with two interfaces", "formula": "Mo12Sc13Ti30H8N9O70S24", "method": "A stack is periodic, with one perfect trigonal prismatic sheet of 12 formula units between the two faces of a film of the insulator. The film was melted and quenched alone by the learned potential PET-MAD, with every mass set to 25 u, and four hydrogens on each face, which extra anions balance (two H₂O in an oxide). Restraints kept it within 21 Å, the anions apart, and each hydrogen on an anion near its face. That potential, with D3's dispersion, laid the sheet on the film and set the stack's height. Then r²SCAN+rVV10 relaxed its atoms for up to about eight steps at Γ, and r²SCAN at one other k-point lined up the sheet and the film's middle by the potentials at their atoms. The insulator's edges are medians over 6 cells of the glass alone, which PET-MAD quenched and r²SCAN relaxed. They are from PBE0 with 1/ε∞ of exact exchange, in one snapshot of PET-MAD's zero-point and 300 K vibrations. The sheet is cut from the 2H crystal, as r²SCAN+rVV10 relaxes that. Its edges are the free sheet's in HSE06, each moved as spin–orbit coupling moves r²SCAN's. The code is our DFT code, but for the crystal, the spin–orbit shifts and the glass's ε∞, which are VASP's.", "check_against_measurements": {"summary": "This method failed its check, against 20 barriers for holes by photoemission on MoS₂ and WS₂ of one or more layers. A change of insulator was 1.31 eV off (root mean square), where 0.5 was allowed and predicting no change gives 1.28. The values were 1.0 eV off, and the worst, one each of TiO₂ and ZnO, 2.5 eV. Three changes of channel on silica were 0.95 eV off, against 0.57. Six conduction edges by internal photoemission were from 0.4 eV too low to 1.4 eV too high. These figures are from before hydrogen was tethered to the anions in the melt. The channel's gap, which the barrier for electrons subtracts, is unchecked, as are the density, the permittivity and the bonds.", "properties": {}}, "caveats": ["The barriers rest on the dipoles of the film's faces, which the potential and the assumed amount of hydrogen set, and the standard errors leave that out. The potential feels no long-range field, and nothing keeps a film unpolarised. So a stack's barriers are for the film's middle, between faces whose own can differ by 2 eV. An insulator that is grown on a sheet may meet it quite differently, and its screening of the sheet's gap isn't included.", "A stack has a gap if r²SCAN gives it over 0.3 eV at its one k-point. The others are averaged in, and the mean is unsound if they are the majority.", "By our own rule, a cell is partly crystallised if its cations' strongest Bragg peak is over half a perfect crystal's. Glassy ones have 0.15 to 0.4 of it, and some lie between.", "The hybrid's gaps of these glasses can miss those of real films by about 2 eV either way. Silica's is 9.9 eV against a measured 8.9 (Afanas'ev and Stesmans, 2000).", "The quick quench leaves defects in some films, such as molecules of water, or silicon with under four anions."], "against_photoemission": "This very pair wasn't compared. In the check's TiO₂ on monolayer MoS₂, the barrier for holes is within 0.1 eV of one group's measured value. In the check's TiO₂ on multilayer MoS₂, the barrier for holes is 2.49 eV above one group's measured value. Those two groups' measurements conflict by about 2.5 eV, once the calculated change with thickness is allowed for. Nitrogen moves the valence edge, and this design may miss by another amount.", "this_stack": {"electron_barrier_ev": 0.974, "hole_barrier_ev": 1.041, "r2scan_gap_at_one_k_point_ev": 1.715}, "mean_of_all_stacks": {"electron_barrier_ev": 0.881, "hole_barrier_ev": 1.134, "percent_with_a_gap": 100.0}, "partly_crystallised": false, "strongest_bragg_peak_of_the_cations": 0.216, "closest_pair_across_without_hydrogen": {"atoms": "S–N", "angstrom": 3.04}, "hydrogens_on_no_anion": 0, "oxygens_with_two_or_more_hydrogens": 2, "quench_ps": 13.8, "structure_from_learned_potential": {"lattice_angstrom": [[11.0, 0.0, 0.0], [-5.5, 9.526, 0.0], [0.0, 0.0, 24.581]], "sites_fractional": [["Mo", 0.1792, 0.6733, 0.0707], ["S", 0.8455, 0.3391, 0.0091], ["S", 0.8462, 0.3392, 0.1343], ["Mo", 0.345, 0.0063, 0.0706], ["S", 0.0119, 0.6727, 0.0079], ["S", 0.0133, 0.6746, 0.1343], ["Mo", 0.1781, 0.1731, 0.0705], ["S", 0.8454, 0.8399, 0.0072], ["S", 0.8458, 0.8415, 0.1337], ["Mo", 0.3454, 0.5073, 0.0707], ["S", 0.0126, 0.1738, 0.007], ["S", 0.0121, 0.1744, 0.1329], ["Mo", 0.512, 0.8405, 0.0706], ["S", 0.1796, 0.5074, 0.0073], ["S", 0.1797, 0.5076, 0.134], ["Mo", 0.5116, 0.3395, 0.0714], ["S", 0.1784, 0.0063, 0.0075], ["S", 0.1789, 0.0068, 0.1334], ["Mo", 0.6791, 0.6745, 0.071], ["S", 0.3461, 0.3406, 0.0077], ["S", 0.3443, 0.3405, 0.1341], ["Mo", 0.8455, 0.0071, 0.0703], ["S", 0.5123, 0.6738, 0.0075], ["S", 0.5119, 0.6745, 0.134], ["Mo", 0.678, 0.1719, 0.0712], ["S", 0.3451, 0.84, 0.0074], ["S", 0.3455, 0.8404, 0.1339], ["Mo", 0.8465, 0.5068, 0.0718], ["S", 0.5121, 0.1735, 0.0078], ["S", 0.5114, 0.1727, 0.1343], ["Mo", 0.0118, 0.8401, 0.0707], ["S", 0.68, 0.5067, 0.0089], ["S", 0.6787, 0.5075, 0.1347], ["Mo", 0.0138, 0.3405, 0.0707], ["S", 0.6782, 0.007, 0.0074], ["S", 0.6788, 0.0061, 0.134], ["O", 0.11, 0.4283, 0.2763], ["O", 0.1859, 0.6806, 0.734], ["N", 0.8186, 0.9774, 0.4345], ["Ti", 0.968, 0.831, 0.5769], ["Ti", 0.5806, 0.0207, 0.5462], ["Ti", 0.1006, 0.3281, 0.6557], ["N", 0.321, 0.1817, 0.4115], ["O", 0.0556, 0.5367, 0.5061], ["Sc", 0.6803, 0.5732, 0.4301], ["Ti", 0.6324, 0.6316, 0.2991], ["Ti", 0.0316, 0.9388, 0.7771], ["O", 0.6714, 0.1718, 0.8139], ["O", 0.7482, 0.8276, 0.6917], ["Ti", 0.2786, 0.4689, 0.298], ["Ti", 0.9673, 0.6209, 0.4605], ["Ti", 0.6198, 0.485, 0.7927], ["O", 0.4889, 0.5065, 0.3941], ["N", 0.617, 0.5433, 0.7178], ["O", 0.5474, 0.3974, 0.6048], ["O", 0.001, 0.5661, 0.3973], ["O", 0.1592, 0.1426, 0.8111], ["O", 0.9477, 0.6811, 0.5412], ["O", 0.7797, 0.7343, 0.2564], ["O", 0.334, 0.2671, 0.5178], ["O", 0.0801, 0.1249, 0.4542], ["N", 0.1577, 0.2407, 0.6032], ["Ti", 0.3745, 0.5882, 0.4149], ["O", 0.9011, 0.2063, 0.6409], ["O", 0.6307, 0.2505, 0.68], ["Ti", 0.2272, 0.6303, 0.6723], ["N", 0.6611, 0.9878, 0.722], ["Ti", 0.9258, 0.1654, 0.4437], ["N", 0.9917, 0.0298, 0.2423], ["O", 0.7943, 0.3851, 0.5883], ["Ti", 0.2295, 0.6382, 0.5343], ["O", 0.0086, 0.2573, 0.5157], ["Ti", 0.1081, 0.2727, 0.795], ["O", 0.7924, 0.477, 0.4809], ["Ti", 0.1718, 0.0844, 0.6405], ["O", 0.6065, 0.0352, 0.3888], ["O", 0.2528, 0.4037, 0.451], ["Ti", 0.4094, 0.6243, 0.7988], ["O", 0.51, 0.0853, 0.4915], ["O", 0.2465, 0.5416, 0.361], ["N", 0.7263, 0.7425, 0.3595], ["O", 0.5583, 0.8625, 0.5104], ["O", 0.8625, 0.4256, 0.8878], ["O", 0.2818, 0.9184, 0.4222], ["O", 0.4847, 0.7104, 0.7347], ["Sc", 0.2965, 0.8407, 0.7829], ["Sc", 0.4474, 0.892, 0.4446], ["Ti", 0.953, 0.9205, 0.4688], ["O", 0.0711, 0.2327, 0.72], ["O", 0.3212, 0.8596, 0.5362], ["Ti", 0.6959, 0.8991, 0.3758], ["Ti", 0.8948, 0.8974, 0.2994], ["Sc", 0.704, 0.819, 0.7699], ["Ti", 0.7899, 0.6686, 0.6922], ["O", 0.5037, 0.7698, 0.395], ["N", 0.8621, 0.9003, 0.5339], ["O", 0.4561, 0.6001, 0.2759], ["Sc", 0.4615, 0.4868, 0.6589], ["Ti", 0.1977, 0.2589, 0.4035], ["O", 0.3908, 0.8217, 0.6576], ["O", 0.8308, 0.2717, 0.4388], ["O", 0.1748, 0.9161, 0.8062], ["Sc", 0.322, 0.1416, 0.7633], ["Ti", 0.689, 0.2273, 0.3879], ["O", 0.2789, 0.5104, 0.5542], ["O", 0.7971, 0.9864, 0.3146], ["O", 0.6808, 0.9393, 0.6066], ["O", 0.4267, 0.0346, 0.7496], ["O", 0.1245, 0.8829, 0.6253], ["O", 0.8932, 0.9993, 0.7796], ["O", 0.7622, 0.1419, 0.5371], ["O", 0.1856, 0.6848, 0.6044], ["O", 0.1306, 0.0165, 0.716], ["O", 0.5983, 0.441, 0.2983], ["O", 0.359, 0.2299, 0.6808], ["Ti", 0.3013, 0.8943, 0.6059], ["O", 0.2856, 0.3169, 0.33], ["Ti", 0.6271, 0.128, 0.7396], ["O", 0.7906, 0.6952, 0.6124], ["O", 0.5832, 0.6418, 0.8208], ["O", 0.8992, 0.7405, 0.4394], ["O", 0.1076, 0.9439, 0.5126], ["Sc", 0.6464, 0.7653, 0.5532], ["Ti", 0.8431, 0.3845, 0.6631], ["O", 0.2781, 0.489, 0.676], ["Ti", 0.5719, 0.8365, 0.6655], ["Sc", 0.8702, 0.3481, 0.5192], ["O", 0.3151, 0.6763, 0.4649], ["O", 0.6173, 0.3535, 0.3999], ["Ti", 0.2154, 0.3261, 0.5295], ["Sc", 0.006, 0.4183, 0.3481], ["O", 0.4274, 0.1444, 0.3273], ["Ti", 0.2665, 0.0195, 0.3678], ["O", 0.0443, 0.4651, 0.6566], ["O", 0.8619, 0.5462, 0.6813], ["O", 0.6096, 0.4627, 0.8851], ["O", 0.638, 0.6056, 0.506], ["Sc", 0.3141, 0.0818, 0.4948], ["Ti", 0.4898, 0.2243, 0.6319], ["Sc", 0.903, 0.0926, 0.5755], ["O", 0.9728, 0.9954, 0.6325], ["O", 0.4724, 0.3161, 0.7942], ["O", 0.315, 0.0918, 0.5924], ["Ti", 0.4594, 0.3088, 0.3587], ["O", 0.7722, 0.4662, 0.7988], ["O", 0.8331, 0.2945, 0.735], ["O", 0.9799, 0.3018, 0.8289], ["O", 0.2683, 0.4405, 0.7983], ["O", 0.0265, 0.2546, 0.3801], ["N", 0.0846, 0.9695, 0.3401], ["O", 0.876, 0.7606, 0.761], ["O", 0.3716, 0.7463, 0.8306], ["Sc", 0.7375, 0.5294, 0.5587], ["Ti", 0.8315, 0.3329, 0.809], ["Sc", 0.8701, 0.0521, 0.6982], ["O", 0.5034, 0.0558, 0.6081], ["O", 0.5279, 0.6696, 0.6224], ["O", 0.7982, 0.3049, 0.3317], ["H", 0.9763, 0.1119, 0.2363], ["H", 0.0759, 0.0421, 0.221], ["H", 0.1202, 0.0589, 0.316], ["H", 0.6691, 0.4161, 0.2902], ["H", 0.7973, 0.4586, 0.8951], ["H", 0.5908, 0.533, 0.9], ["H", 0.8757, 0.3866, 0.9212], ["H", 0.5286, 0.3731, 0.8938]]}, "structure_after_r2scan": {"lattice_angstrom": [[11.0, 0.0, 0.0], [-5.5, 9.526, 0.0], [0.0, 0.0, 24.581]], "sites_fractional": [["Mo", 0.2147, 0.7014, 0.0751], ["S", 0.8812, 0.3674, 0.0125], ["S", 0.8818, 0.3676, 0.1388], ["Mo", 0.3812, 0.0344, 0.075], ["S", 0.0475, 0.7007, 0.0116], ["S", 0.0479, 0.7017, 0.1388], ["Mo", 0.2144, 0.2011, 0.0746], ["S", 0.881, 0.8677, 0.0109], ["S", 0.8803, 0.8676, 0.138], ["Mo", 0.3814, 0.5348, 0.0748], ["S", 0.0481, 0.2015, 0.011], ["S", 0.0481, 0.2022, 0.1376], ["Mo", 0.5479, 0.8677, 0.0749], ["S", 0.2151, 0.5354, 0.0112], ["S", 0.2153, 0.5349, 0.1386], ["Mo", 0.548, 0.3676, 0.0752], ["S", 0.2144, 0.0341, 0.0113], ["S", 0.2141, 0.0344, 0.1383], ["Mo", 0.7147, 0.7012, 0.0747], ["S", 0.3818, 0.368, 0.0113], ["S", 0.3808, 0.3678, 0.1385], ["Mo", 0.8813, 0.0344, 0.0746], ["S", 0.5479, 0.7012, 0.0112], ["S", 0.5483, 0.7012, 0.1384], ["Mo", 0.7141, 0.2004, 0.0753], ["S", 0.3811, 0.8678, 0.0115], ["S", 0.3815, 0.8679, 0.1386], ["Mo", 0.8814, 0.5347, 0.0755], ["S", 0.548, 0.201, 0.0115], ["S", 0.5477, 0.2009, 0.1388], ["Mo", 0.0471, 0.8676, 0.0748], ["S", 0.7153, 0.5343, 0.0119], ["S", 0.7142, 0.5347, 0.1388], ["Mo", 0.0491, 0.3686, 0.0748], ["S", 0.7141, 0.0344, 0.0114], ["S", 0.715, 0.0338, 0.1387], ["O", 0.0954, 0.4128, 0.2754], ["O", 0.179, 0.6769, 0.7333], ["N", 0.8037, 0.9621, 0.4316], ["Ti", 0.9609, 0.8265, 0.5743], ["Ti", 0.5769, 0.0135, 0.5434], ["Ti", 0.093, 0.3241, 0.6552], ["N", 0.3009, 0.1679, 0.4113], ["O", 0.0442, 0.5287, 0.5053], ["Sc", 0.667, 0.5594, 0.4307], ["Ti", 0.6227, 0.6215, 0.2944], ["Ti", 0.0251, 0.9324, 0.7764], ["O", 0.6642, 0.1693, 0.8132], ["O", 0.7388, 0.8234, 0.69], ["Ti", 0.2655, 0.4572, 0.2971], ["Ti", 0.9568, 0.6123, 0.4586], ["Ti", 0.6135, 0.4813, 0.791], ["O", 0.4729, 0.4916, 0.3967], ["N", 0.6097, 0.5407, 0.7167], ["O", 0.5388, 0.3927, 0.6045], ["O", 0.9884, 0.5544, 0.3959], ["O", 0.1512, 0.1369, 0.8091], ["O", 0.9371, 0.673, 0.5405], ["O", 0.7716, 0.7299, 0.2524], ["O", 0.3215, 0.2574, 0.516], ["O", 0.061, 0.1139, 0.4541], ["N", 0.1517, 0.2358, 0.6038], ["Ti", 0.3614, 0.5761, 0.4147], ["O", 0.8928, 0.2015, 0.6395], ["O", 0.6214, 0.2411, 0.6785], ["Ti", 0.2179, 0.6256, 0.6712], ["N", 0.6552, 0.9848, 0.7209], ["Ti", 0.9043, 0.1497, 0.4454], ["N", 0.9913, 0.0339, 0.2429], ["O", 0.7785, 0.3662, 0.5854], ["Ti", 0.2188, 0.632, 0.533], ["O", 0.0033, 0.2547, 0.5164], ["Ti", 0.1005, 0.2677, 0.7941], ["O", 0.7819, 0.4684, 0.4797], ["Ti", 0.1633, 0.0779, 0.6399], ["O", 0.5957, 0.0229, 0.3864], ["O", 0.2349, 0.3926, 0.4506], ["Ti", 0.4026, 0.6192, 0.7983], ["O", 0.5023, 0.0752, 0.4889], ["O", 0.2332, 0.5275, 0.3604], ["N", 0.709, 0.7289, 0.3554], ["O", 0.5434, 0.8496, 0.5109], ["O", 0.8495, 0.4173, 0.8874], ["O", 0.2723, 0.9082, 0.4207], ["O", 0.479, 0.7099, 0.7353], ["Sc", 0.289, 0.8347, 0.7831], ["Sc", 0.4365, 0.8813, 0.443], ["Ti", 0.9402, 0.91, 0.466], ["O", 0.0638, 0.2282, 0.7192], ["O", 0.3054, 0.8527, 0.5334], ["Ti", 0.6812, 0.8866, 0.373], ["Ti", 0.8823, 0.89, 0.2964], ["Sc", 0.696, 0.8115, 0.7685], ["Ti", 0.7821, 0.6647, 0.6898], ["O", 0.4908, 0.7573, 0.3944], ["N", 0.8535, 0.8946, 0.5319], ["O", 0.4431, 0.5868, 0.2738], ["Sc", 0.4513, 0.4795, 0.6576], ["Ti", 0.1786, 0.2482, 0.4028], ["O", 0.3838, 0.8173, 0.6562], ["O", 0.8204, 0.2666, 0.4353], ["O", 0.1677, 0.9112, 0.8064], ["Sc", 0.3151, 0.1371, 0.7622], ["Ti", 0.6753, 0.216, 0.3859], ["O", 0.2707, 0.5064, 0.5539], ["O", 0.7855, 0.9777, 0.3123], ["O", 0.6739, 0.9367, 0.605], ["O", 0.4184, 0.0282, 0.7499], ["O", 0.1162, 0.8781, 0.6234], ["O", 0.8851, 0.9913, 0.7778], ["O", 0.7593, 0.1246, 0.526], ["O", 0.1775, 0.6807, 0.6032], ["O", 0.1235, 0.0097, 0.715], ["O", 0.5872, 0.4311, 0.2988], ["O", 0.3524, 0.2229, 0.6801], ["Ti", 0.2937, 0.8892, 0.6035], ["O", 0.2711, 0.3058, 0.3296], ["Ti", 0.6187, 0.1229, 0.7393], ["O", 0.7798, 0.6925, 0.6097], ["O", 0.5762, 0.6364, 0.8203], ["O", 0.884, 0.7277, 0.4374], ["O", 0.0972, 0.9344, 0.5092], ["Sc", 0.6386, 0.7559, 0.5535], ["Ti", 0.8329, 0.374, 0.6604], ["O", 0.2702, 0.4857, 0.6755], ["Ti", 0.5644, 0.8333, 0.664], ["Sc", 0.8602, 0.3399, 0.5163], ["O", 0.3024, 0.668, 0.4637], ["O", 0.602, 0.3395, 0.3999], ["Ti", 0.2077, 0.3217, 0.5292], ["Sc", 0.9902, 0.4037, 0.3471], ["O", 0.4106, 0.1336, 0.3267], ["Ti", 0.2512, 0.0081, 0.3673], ["O", 0.0349, 0.4608, 0.6555], ["O", 0.8451, 0.5356, 0.675], ["O", 0.6057, 0.4547, 0.8858], ["O", 0.6293, 0.5962, 0.5066], ["Sc", 0.3047, 0.0719, 0.4932], ["Ti", 0.4816, 0.2179, 0.6301], ["Sc", 0.896, 0.0871, 0.5742], ["O", 0.9639, 0.9885, 0.6312], ["O", 0.4657, 0.3122, 0.7933], ["O", 0.3071, 0.0864, 0.5911], ["Ti", 0.4432, 0.2967, 0.3593], ["O", 0.7667, 0.4637, 0.7965], ["O", 0.8257, 0.2911, 0.7336], ["O", 0.9714, 0.2963, 0.8278], ["O", 0.2609, 0.4345, 0.796], ["O", 0.0068, 0.2398, 0.3805], ["N", 0.0671, 0.954, 0.3398], ["O", 0.8703, 0.7553, 0.7577], ["O", 0.3633, 0.7392, 0.8307], ["Sc", 0.7308, 0.5223, 0.5588], ["Ti", 0.8247, 0.3295, 0.8073], ["Sc", 0.8633, 0.0458, 0.6971], ["O", 0.496, 0.0497, 0.6042], ["O", 0.5194, 0.6647, 0.6228], ["O", 0.783, 0.2961, 0.3293], ["H", 0.9769, 0.1178, 0.2401], ["H", 0.0857, 0.0587, 0.2266], ["H", 0.1062, 0.0456, 0.3169], ["H", 0.6579, 0.4044, 0.293], ["H", 0.7803, 0.4444, 0.8965], ["H", 0.586, 0.5245, 0.9007], ["H", 0.8751, 0.3858, 0.9201], ["H", 0.5219, 0.3648, 0.8914]]}, "definitions": "The barrier for holes is the channel's valence edge less the insulator's, and that for electrons is the insulator's conduction edge less the channel's. By our own rule, the glass's valence edge passes over one filled level for every 20 anions, which in oxides usually puts it 0.2 to 0.7 eV under the highest, and with nitrogen can put it further. Its conduction edge passes over up to as many empty levels that are spread over fewer than ten atoms.", "run_times": ["r²SCAN and HSE06 on the channel in our DFT code, 2 runs (3 to 12 atoms): 8 to 30 s each on 16 vCPUs (AMD EPYC, Intel Xeon).", "melt, quench and vibrations of the glass with PET-MAD, 6 runs (102 atoms): 2,116 to 2,300 s each on 4 vCPUs (AMD EPYC).", "r²SCAN relaxation of the glass in our DFT code, 6 runs (102 atoms): 143 to 603 s each on 16 vCPUs (AMD EPYC, Intel Xeon).", "levels of the glass in our DFT code, once with HSE06 and twice with dielectric-dependent PBE0, 6 runs (102 atoms): 251 to 407 s each on 16 vCPUs (AMD EPYC, Intel Xeon).", "melt and quench of the film with PET-MAD, 16 runs (130 atoms): 1,699 to 2,487 s each on 4 vCPUs (AMD EPYC).", "relaxation of the sheet on the film with PET-MAD and D3, 16 runs (166 atoms): 475 to 849 s each on 4 vCPUs (AMD EPYC).", "r²SCAN+rVV10 relaxation of the stack in our DFT code, 16 runs (166 atoms): 68 to 219 s each on 16 vCPUs (AMD EPYC, Intel Xeon)."]}